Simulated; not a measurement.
{"material": "amorphous Si₇₅Zr₁₇B₈ oxide", "nominal_atomic_percent": {"B": 2.7, "O": 66.22, "Si": 25.34, "Zr": 5.74}, "how_its_cells_were_made": "The learned potential PET-MAD-S 1.6 cooled 6 melts of about 99 atoms (starting temperature 4400 to 4500 K) at 120 K/ps, with its pressure corrected to DFT's, to 45% of their starting temperature, and then to 300 K in a few ps. VASP, in r²SCAN+rVV10 without spin, then relaxed each glass's atoms and volume at 0 K. Springs kept the hot anions from pairing. So fast a quench leaves more disorder than a real glass has, and the composition may really crystallise or unmix.", "cell": "Number 3 of 6. One cell's values scatter about the glass's.", "atoms_in_the_cell": {"B": 2, "O": 65, "Si": 25, "Zr": 6}, "structure": {"method": "A learned potential's quench, last relaxed in r²SCAN+rVV10 by our DFT code.", "cubic_cell_side_angstrom": 11.706, "positions_angstrom": {"B": [[4.42, 9.29, 6.96], [4.51, 2.58, 11.26]], "O": [[0.17, 5.69, 4.09], [9.93, 4.16, 5.18], [1.39, 8.86, 1.53], [10.26, 6.86, 10.9], [0.4, 3.86, 2.13], [4.16, 0.81, 2.95], [7.73, 8.67, 10.27], [2.64, 3.12, 6.02], [3.65, 6.18, 5.28], [5.37, 3.18, 2.58], [5.15, 10.19, 7.68], [5.09, 6.05, 7.56], [9.18, 10.24, 0.03], [8.09, 0.4, 4.42], [3.02, 1.28, 7.81], [3.93, 2.13, 10.11], [1.95, 10.61, 3.47], [6.77, 9.37, 0.88], [9.42, 10.58, 9.08], [10.56, 5.98, 1.72], [0.65, 7.26, 6.29], [6.58, 7.46, 4.91], [5.63, 4.14, 5.03], [2.52, 5.9, 7.68], [3.36, 7.47, 0.54], [2.36, 0.65, 5.19], [0.58, 1.42, 6.87], [0.9, 1.23, 2.93], [7.03, 5.49, 9.23], [3.71, 8.34, 7.69], [3.44, 8.66, 3.24], [10.01, 7.29, 4.92], [5.2, 5.84, 2.95], [0.16, 6.34, 8.8], [8.58, 10.23, 2.59], [8.26, 9.66, 5.12], [5.68, 6.54, 11.61], [0.73, 8.3, 3.95], [6.96, 10.9, 10.41], [7.51, 4.46, 3.43], [4.61, 3.46, 7.91], [11.59, 11.47, 4.95], [2.78, 3.07, 2.93], [1.07, 7.37, 11.04], [0.58, 3.15, 4.54], [9.73, 8.57, 7.33], [3.8, 6.72, 9.78], [5.6, 3.4, 11.26], [7.07, 7.8, 7.67], [4.96, 8.91, 10.68], [7.72, 2.35, 6.11], [6.15, 10.41, 3.65], [3.88, 2.18, 0.7], [11.34, 8.83, 9.4], [5.53, 1.01, 8.34], [8.4, 5.42, 0.35], [9.76, 0.79, 6.51], [8.96, 7.92, 1.3], [0.36, 4.76, 6.64], [7.37, 11.55, 6.95], [7.67, 5.56, 6.68], [1.45, 6.26, 1.78], [4.3, 9.3, 5.61], [5.05, 0.31, 5.79], [11.44, 10.66, 7.46]], "Si": [[1.78, 7.5, 0.75], [11.51, 7.36, 10.02], [8.23, 0.83, 5.99], [0.2, 5.45, 2.34], [5.89, 4.47, 3.4], [11.49, 4.36, 5.2], [2.16, 1.66, 6.51], [1.21, 2.82, 3.08], [3.78, 6.84, 8.18], [11.25, 0.23, 6.49], [0.9, 6.1, 7.4], [6.75, 6.26, 7.85], [11.58, 7.31, 4.87], [4.08, 2.27, 2.3], [8.46, 10.18, 10.27], [6.43, 9.44, 10.98], [10.47, 9.62, 8.26], [7.74, 10.59, 3.93], [5.77, 11.62, 7.2], [4.29, 2.02, 8.55], [1.89, 9.03, 3.06], [1.19, 0.17, 4.12], [4.45, 7.41, 11.08], [9.5, 6.56, 0.61], [8.39, 9.43, 1.22]], "Zr": [[6.74, 5.01, 11.09], [4.39, 11.01, 4.25], [4.06, 4.46, 6.26], [4.78, 7.36, 4.23], [8.29, 7.94, 5.99], [7.94, 4.11, 5.34]]}}, "density": {"method": "The volume that VASP's r²SCAN+rVV10 gave after the learned potential's quench.", "known_error": "It was 4% from the measured density (root mean square) in 45 oxide glasses and dense films.", "caution": "Some of these results are doubtful; see the notes after them.", "g_per_cm3": 2.39, "notes_on_the_results": {"caution": ["In this cell, 12% of the volume lies over 2.2 Å from any atom, where another cell of this glass has 2%. Such holes can put the density, the conductivity and the dielectric constants far under a dense film's."]}}, "thermal_conductivity": {"method": "Calculated by the harmonic theory of Allen and Feldman, in r²SCAN+rVV10 without spin, by our plane-wave PAW DFT code. That relaxed the cell's atoms again at its volume, to 0.003 eV/Å, and found its force constants by perturbation theory, at 500 eV and Γ. They were interpolated to 4×4×4 wavevectors, with the long-ranged forces of the Born charges. A mode's diffusivity sums its couplings to the others by the heat flux, and we gave that sum's delta function a Gaussian's standard deviation of 1.5 meV, which is four spacings of the lower half of the modes. The modes have Bose–Einstein statistics, and the structure is frozen at every temperature. Anharmonicity, the long free paths of sound waves, any electrons' heat and a film's interfaces are left out.", "known_error": "It usually reads low, and it failed its check on films. For about 55 bulk oxide glasses at room temperature, it gave a median 0.8 of the measured value, and 0.65 to 1.1 for eight in ten. About a quarter of those were measured as diffusivities, which we multiplied by our own heat capacities. For 19 oxide and nitride films the median was 0.8 too, but that range was 0.5 to 1.6, and it predicted the changes between one laboratory's films no better than assuming none. In–Zn and In–Ga–Zn oxides read 0.45 to 0.75, and no oxide of Hf or Zr could be checked. Other temperatures are nearly unchecked, and the cold values can be much lower still, as Si₃N₄'s was at 100 K.", "at_300_k_w_per_m_k": 0.661, "along_x_y_and_z_at_300_k_w_per_m_k": [0.701, 0.573, 0.708], "by_temperature_w_per_m_k": {"100 K": 0.363, "150 K": 0.48, "200 K": 0.559, "250 K": 0.616, "300 K": 0.661, "400 K": 0.724, "500 K": 0.765, "600 K": 0.793}}, "dielectric_response": {"method": "Perturbation theory in r²SCAN+rVV10 by our DFT code, on a shifted 2×2×2 mesh, with the ions' part from the harmonic modes at Γ. One soft mode can dominate that part in a cell.", "known_error": "These weren't themselves checked against measurements. In 356 oxide cells both constants were a median 2% above those of a method in VASP, whose static constant erred by about 25% against measured oxides. That one was 1.6 to 1.8 times too high for five of nine films with much La or Zr, and only 0.4 to 0.6 of the four highest measured constants, those of Nb₂O₅, SrTa₂O₆, LaLuO₃ and a bismuth borate.", "electronic_dielectric_constant": 2.28, "static_dielectric_constant": 4.64, "mean_born_charges_e": {"B": 2.35, "O": -1.71, "Si": 3.24, "Zr": 4.23}}, "run_times": ["r²SCAN+rVV10 relaxation, perturbation theory with a field and Allen–Feldman sums in our DFT code (98 atoms): 886 s on 16 vCPUs (AMD EPYC)."]}